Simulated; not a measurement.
{"formula": "KLiCuF6", "space_group": "C2/m", "property": "Bader charges", "method": {"name": "r²SCAN, with Bader's analysis of the density", "program": "our DFT code", "known_error": "In our tests on over 100 crystals, our DFT code's and VASP's mean charges of an element differed by 0.01 e in the median, and by about 0.3 e at most, in perchlorates, where our DFT code's match a calculation with all the electrons."}, "notes": ["Sites are numbered by element in the order of the structure's list, and are given only where an element's atoms differ by 0.05 e or more.", "A Bader charge is not an oxidation state: in a salt it's usually smaller, and in an alloy it also counts how the atoms share the space.", "Our own script averages the atoms' charges, and gives any maximum of the density on a bond between two like atoms of a non-metal or metalloid to those atoms.", "The remaining notes are on the crystal's structure and ground state.", "r²SCAN can choose the wrong magnetic order, or give one to a crystal that really has none."], "caution": "The crystal's structure or ground state is in some doubt; see the notes after the results.", "structure": {"cell": {"a": 11.694, "b": 7.243, "c": 6.646, "beta": 124.22}, "sites": [["K", "4i", 0.3519, 0, 0.6216], ["Li", "2a", 0, 0, 0], ["Li", "2c", 0, 0, 0.5], ["Cu", "4e", 0.25, 0.25, 0], ["F", "4i", 0.0807, 0, 0.3236], ["F", "4i", 0.2302, 0, 0.0736], ["F", "8j", 0.0926, 0.3018, 0.9686], ["F", "8j", 0.1584, 0.2001, 0.6816]], "relaxed_in": "r²SCAN", "starting_structure": "a calculated one from the Alexandria database"}, "values": {"mean_charges_e": {"K": 0.92, "Li": 0.92, "Cu": 1.8, "F": -0.61}, "charges_of_unlike_sites_e": {"F1": -0.73, "F2": -0.61, "F3": -0.57, "F4": -0.58}, "mean_basin_volumes_Å3": {"K": 20.0, "Li": 3.2, "Cu": 6.4, "F": 14.2}}, "ground_state": {"method": "r²SCAN", "program": "our DFT code", "energy_above_hull_meV_per_atom": 59, "magnetic_order": "antiferromagnetic"}, "notes_on_the_results": {"notes": ["The remaining notes are on the crystal's structure and ground state.", "The crystal's relaxation began in space group Imma with 18 atoms in the primitive cell, and didn't keep that symmetry.", "Against the structure on which the magnetic orders were first compared, the lowest one's relaxation shifts atoms by up to 0.62 Å.", "Without a U, the gap in r²SCAN of a compound with moments on an open d shell can be several times too narrow."]}, "run_times": {"this_property": ["Our DFT code, r²SCAN single point with Bader charges (36 atoms, 96 k-points, spin-polarised): 55 s on 16 vCPUs (Intel Xeon)."]}}